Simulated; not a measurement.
{"formula": "Li4Ca3Ge2N6", "space_group": "C2/m", "property": "relaxed structure and formation energy", "method": {"name": "r²SCAN", "program": "dft", "known_error": "On compounds other than oxides and halides in our tests, it missed measured formation enthalpies by 0.06 eV per atom and volumes by 1.6% on average. Its competing phases and elements may have used any of our builds. Put on one zero, their energies agreed within 0.13 meV per atom in nine of ten, but about one magnetic run in fifty ended in another state."}, "notes": ["A learned potential took the relaxation's first steps, and DFT finished it. No distortion of lower symmetry was looked for, except any that an order of spins or orbitals brings, so the crystal may be unstable against one.", "The hull is built from a list of measured and predicted phases of these elements, in the same method. Most of those were relaxed by a learned potential and then loosely by DFT, which in a few left the potential's cell as it was.", "A label such as Ca1 counts that element's sites, in the structure's order.", "The formation energy is relative to bcc Li, fcc Ca, diamond Ge and N₂ molecules.", "Our list of phases has no other structure of this formula, so none was compared.", "The gap in r²SCAN is typically 20 to 30% too narrow, by our tests."], "structure": {"cell": {"a": 5.809, "b": 10.098, "c": 6.052, "beta": 91.64}, "sites": [["Li", "8j", 0.1392, 0.3211, 0.875], ["Ca", "2a", 0, 0, 0], ["Ca", "4h", 0, 0.1789, 0.5], ["Ge", "4i", 0.3823, 0, 0.6779], ["N", "4i", 0.2871, 0, 0.3573], ["N", "8j", 0.2183, 0.3459, 0.2031]], "relaxed_in": "r²SCAN", "before_relaxation": {"source": "a calculated one from the Open Quantum Materials Database", "space_group": "C2/m", "cell": {"a": 5.835, "b": 10.09, "c": 6.044, "beta": 91.68}, "sites": [["Li", "8j", 0.1396, 0.3231, 0.8745], ["Ca", "2a", 0, 0, 0], ["Ca", "4h", 0, 0.1804, 0.5], ["Ge", "4i", 0.3803, 0, 0.6774], ["N", "4i", 0.2856, 0, 0.353], ["N", "8j", 0.2191, 0.3447, 0.2041]]}}, "values": {"formation_energy_eV_per_atom": -0.796, "energy_above_hull_meV_per_atom": 0, "cohesive_energy_eV_per_atom": 4.07, "band_gap_eV": 3.04, "gap_is_direct": false, "least_direct_gap_eV": 3.17, "density_g_per_cm3": 3.53, "volume_Å3_per_atom": 11.83, "magnetic_order": "none", "dimensions_of_bonding": 3, "is_polar": false, "nearest_neighbours_Å": {"Ge–N": 1.82, "Li–N": 1.94, "Ca–N": 2.41}, "neighbours": {"Li": "4 N at 1.94 to 2.34 Å and 1 Li at 2.25 Å [LiN₄ tetrahedron, uneven bonds, angles 88 to 118°]", "Ca1": "6 N (4 at 2.59 and 2 at 2.69 Å) [CaN₆ octahedron, angles 74 to 106°]", "Ca2": "6 N (2 at 2.41, 2 at 2.62 and 2 at 2.79 Å) and 2 Li at 2.79 Å", "Ge": "4 N (2 at 1.82, 1 at 1.94 and 1 at 2.00 Å) and 1 Ge at 2.58 Å [GeN₄ tetrahedron, uneven bonds, angles 98 to 118°]", "N1": "2 Ge at 1.94 and 2.00 Å (82° apart), 2 Li at 2.34 Å and 3 Ca (2 at 2.62 and 1 at 2.69 Å)", "N2": "1 Ge at 1.82 Å, 3 Li (1 at 1.94, 1 at 2.04 and 1 at 2.13 Å) and 3 Ca (1 at 2.41, 1 at 2.59 and 1 at 2.79 Å)"}, "shortest_distances_of_other_pairs_Å": {"Li–Ge": 2.61, "Ca–Ge": 3.0, "Ca–Ca": 3.24}, "lowest_mixture_of_other_formulas": [{"formula": "Li5GeN3", "space_group": "Cc", "share_of_atoms": 0.429, "formation_energy_eV_per_atom": -0.62, "structure_is_from": "our own calculations"}, {"formula": "LiCa3Ge2N5", "space_group": "C2/c", "share_of_atoms": 0.314, "formation_energy_eV_per_atom": -0.864, "structure_is_by_analogy": true}, {"formula": "Ca4GeN4", "space_group": "P2_1/c", "share_of_atoms": 0.257, "formation_energy_eV_per_atom": -0.992, "structure_is_from": "the Materials Project"}], "energy_above_that_mixture_meV_per_atom": -4}, "notes_on_the_results": {"notes": ["Through its 4 N, Li shares edges with 2 Li, 3 Ca and 1 Ge, and corners with 3 Li (Li–N–Li 101 to 105°), 6 Ca and 3 Ge. Through its 6 N, Ca1 shares edges with 4 Li, 4 Ca and 2 Ge, and corners with 8 Li, 4 Ca (Ca–N–Ca 166°) and 4 Ge. Through its 6 N, Ca2 shares edges with 4 Li, 5 Ca and 2 Ge, and corners with 8 Li, 2 Ca (Ca–N–Ca 166°) and 4 Ge. Through its 4 N, Ge shares edges with 2 Li, 3 Ca and 1 Ge, and corners with 6 Li and 6 Ca.", "The relaxed crystal is itself among the listed phases, one from OQMD.", "No moments survive from a start with parallel spins.", "The band gap is indirect, from a point near k = (0.33, 1, −0.5) to the zone-boundary point k = (0, 1, 0). The least direct gap lies at the zone-boundary point k = (0, 1, 0). Here k is in the reciprocal axes of the conventional cell."]}, "run_times": {"relaxation_and_ground_state": ["The learned potential PET-MAD, first guess at the structure, which DFT may not use (15 atoms): 12 s on 4 vCPUs (Intel Xeon).", "r²SCAN single point, 2 runs (15 atoms): 8 s (60 k-points, spin-polarised) and 13 s (240 k-points) on 4 vCPUs.", "r²SCAN relaxation (15 atoms, 60 k-points, 5 steps): 7 s on 16 vCPUs (AMD EPYC).", "r²SCAN single point with band energies, 3 runs (15 atoms, 60 k-points): from 8 s (bands at 34 k-points) to 65 s (bands at 111 k-points) on 4 vCPUs, summing to 87 s.", "Together these used 9.9 vCPU-minutes."]}}